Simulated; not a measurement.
{"material": "amorphous Zn₀.₆Ba₀.₄O₁ on GaN", "family": "amorphous insulators on GaN and silicon carbide", "design": {"channel": "GaN", "host": "Zn", "guest": "Ba", "share": 0.4, "nitrogen": 0}, "what": "one cell of amorphous Zn₀.₆Ba₀.₄O₁", "formula": "Ba23Zn34O57", "method": "Quenched from the melt with the learned potential PET-MAD, which also gave the vibrations, and relaxed with its cell in r²SCAN (our DFT code). The gap with vibrations is from one snapshot, so its difference from the gap at rest is noisy. A gap is at Γ. It passes over one filled level for every 20 anions, and up to as many empty ones that are spread over fewer than ten atoms. The optical permittivity is from r²SCAN in VASP.", "check_against_measurements": {"summary": "Barriers for holes were compared with 18 photoemission values from three groups, mostly of simple oxides on GaN. A change of insulator within one group's values was 0.63 eV off, against 1.03 eV for predicting no change, but among the metal oxides alone it was hardly better than predicting no change. Barriers for electrons failed the same check (1.6 eV off, no better than no change), and oxynitrides, the interface's own dipole and the other properties are unchecked.", "properties": {"barrier for holes": {"bar": "missed, with an error in a change of 0.63 eV, where 0.5 was allowed and predicting no change gives 1.03", "least_change_taken_as_resolved": "0.65 eV"}}, "failed": {"barrier for electrons": "an error in a change of 1.63 eV, against a bar of 0.50 and 1.60 for predicting no change"}}, "known_limit": "Against 12 measured cases on GaN and SiC, ten of this method's conduction edges were within about 0.8 eV, as often high as low. MgO's was about 3 eV too low, and that of an oxide of Al and Ti 1.5 eV too high. So a change in the barrier for electrons between insulators was no better than predicting none.", "caveats": ["By our own rule, a cell is partly crystallised if its cations' strongest Bragg peak is over half a perfect crystal's. Glassy ones have 0.15 to 0.4 of it, and some lie between.", "The hybrid's gaps of these glasses can miss those of real films by about 2 eV either way. Silica's is 9.9 eV against a measured 8.9 (Afanas'ev and Stesmans, 2000), and MgO's barriers on GaN are 2.3 eV for holes and 0.1 for electrons, against a measured 1.2 and 2.8 (Supardan and colleagues, 2019)."], "quench_ps": 14.4, "partly_crystallised": false, "density_g_cm3": 5.22, "optical_permittivity_zz": 3.639, "gap_ev": {"r2scan": 2.028, "hse06": 3.048, "dielectric_dependent_pbe0": 3.988, "dielectric_dependent_pbe0_with_vibrations": 3.936}, "cations": {"Ba": {"anions_around": 5.522, "median_bond_angstrom": 2.725}, "Zn": {"anions_around": 3.676, "median_bond_angstrom": 1.957}}, "largest_force_left_ev_angstrom": 0.018, "structure_from_learned_potential": {"lattice_angstrom": [[12.65, 0.0, 0.0], [0.0, 12.65, 0.0], [0.0, 0.0, 12.65]], "sites_fractional": [["O", 0.8229, 0.0939, 0.022], ["O", 0.753, 0.8596, 0.0178], ["Zn", 0.9334, 0.2426, 0.701], ["Zn", 0.1205, 0.5986, 0.5002], ["Ba", 0.2662, 0.1091, 0.4146], ["O", 0.3256, 0.4026, 0.2334], ["O", 0.7101, 0.717, 0.7327], ["Ba", 0.4406, 0.904, 0.5382], ["Ba", 0.1344, 0.8421, 0.2222], ["O", 0.9147, 0.0157, 0.5704], ["Ba", 0.7053, 0.3568, 0.6127], ["O", 0.1642, 0.6369, 0.1699], ["Zn", 0.5911, 0.6665, 0.6598], ["Ba", 0.5477, 0.3902, 0.9109], ["Ba", 0.4762, 0.9478, 0.241], ["Ba", 0.0283, 0.087, 0.9901], ["Zn", 0.7189, 0.5766, 0.7889], ["O", 0.908, 0.1704, 0.3379], ["Ba", 0.6657, 0.6982, 0.4002], ["O", 0.3501, 0.7718, 0.7052], ["O", 0.2241, 0.9359, 0.58], ["O", 0.1556, 0.4041, 0.8092], ["Zn", 0.446, 0.3955, 0.4641], ["Zn", 0.6674, 0.4122, 0.3797], ["O", 0.8351, 0.502, 0.712], ["O", 0.7764, 0.4733, 0.4649], ["Zn", 0.7638, 0.1719, 0.9014], ["Ba", 0.0785, 0.0122, 0.7084], ["O", 0.5499, 0.0342, 0.0581], ["Zn", 0.8033, 0.9595, 0.914], ["O", 0.3399, 0.3949, 0.9823], ["O", 0.7113, 0.3197, 0.2661], ["Zn", 0.5734, 0.5272, 0.2115], ["O", 0.324, 0.2966, 0.4595], ["Zn", 0.9216, 0.7417, 0.364], ["Zn", 0.5596, 0.1076, 0.922], ["Zn", 0.2648, 0.6591, 0.0654], ["O", 0.691, 0.064, 0.24], ["O", 0.5464, 0.4275, 0.1065], ["O", 0.0468, 0.1977, 0.7809], ["O", 0.7929, 0.2541, 0.7787], ["O", 0.052, 0.8401, 0.4082], ["Zn", 0.4645, 0.1842, 0.7031], ["Ba", 0.9593, 0.3923, 0.3821], ["Zn", 0.2033, 0.7956, 0.6553], ["O", 0.0785, 0.7655, 0.7307], ["Zn", 0.2828, 0.4564, 0.8645], ["O", 0.4389, 0.1088, 0.8359], ["O", 0.5709, 0.3094, 0.4626], ["Zn", 0.0081, 0.6174, 0.1439], ["Zn", 0.8787, 0.1428, 0.4864], ["Zn", 0.316, 0.6758, 0.8171], ["Zn", 0.6823, 0.1124, 0.0955], ["O", 0.8968, 0.2713, 0.5634], ["Zn", 0.8227, 0.3999, 0.8355], ["O", 0.5341, 0.4943, 0.3522], ["Zn", 0.6966, 0.9793, 0.3835], ["O", 0.1628, 0.4828, 0.4044], ["Zn", 0.3931, 0.4594, 0.1079], ["Ba", 0.7211, 0.0411, 0.6619], ["Ba", 0.369, 0.9158, 0.8806], ["O", 0.1232, 0.2504, 0.0067], ["Ba", 0.1379, 0.4014, 0.1263], ["O", 0.0473, 0.0208, 0.185], ["O", 0.9519, 0.4797, 0.1881], ["O", 0.9831, 0.6536, 0.9919], ["O", 0.8642, 0.6885, 0.4908], ["O", 0.582, 0.8845, 0.3948], ["O", 0.3944, 0.6141, 0.1304], ["O", 0.645, 0.2284, 0.9902], ["Zn", 0.2358, 0.356, 0.3499], ["O", 0.0248, 0.526, 0.5841], ["Ba", 0.5031, 0.2736, 0.244], ["Ba", 0.8856, 0.7923, 0.6658], ["Ba", 0.2118, 0.3951, 0.607], ["Zn", 0.7544, 0.1844, 0.3154], ["O", 0.4867, 0.8215, 0.0249], ["O", 0.2314, 0.7011, 0.5165], ["Ba", 0.8541, 0.9416, 0.1847], ["Zn", 0.0387, 0.1432, 0.2653], ["O", 0.682, 0.0374, 0.852], ["Ba", 0.8061, 0.3768, 0.0918], ["O", 0.2951, 0.8922, 0.3443], ["Ba", 0.7904, 0.6657, 0.0426], ["O", 0.8222, 0.8877, 0.3769], ["O", 0.1901, 0.9992, 0.8897], ["O", 0.1327, 0.2497, 0.3069], ["Ba", 0.0198, 0.5552, 0.8063], ["Zn", 0.0544, 0.3141, 0.8851], ["O", 0.9207, 0.9371, 0.8261], ["Ba", 0.2697, 0.2085, 0.8786], ["O", 0.6299, 0.6636, 0.1874], ["O", 0.7272, 0.4964, 0.9186], ["Zn", 0.9451, 0.9341, 0.4516], ["O", 0.9373, 0.3927, 0.9295], ["O", 0.4541, 0.1056, 0.3615], ["Zn", 0.4487, 0.4622, 0.681], ["O", 0.4131, 0.3202, 0.7297], ["Zn", 0.5541, 0.1549, 0.4678], ["Zn", 0.3714, 0.655, 0.5894], ["Zn", 0.6122, 0.9005, 0.0181], ["O", 0.7149, 0.1158, 0.4604], ["Ba", 0.07, 0.8171, 0.9221], ["Zn", 0.8726, 0.5497, 0.5616], ["Ba", 0.3237, 0.5925, 0.3316], ["O", 0.5277, 0.0928, 0.6077], ["O", 0.5102, 0.7101, 0.5469], ["O", 0.3792, 0.5055, 0.5472], ["Zn", 0.5124, 0.703, 0.1032], ["O", 0.5858, 0.5176, 0.7134], ["O", 0.9369, 0.7408, 0.2158], ["O", 0.3359, 0.5442, 0.7573], ["O", 0.2598, 0.7321, 0.9387], ["Zn", 0.1992, 0.8495, 0.4553]]}, "structure_after_r2scan": {"lattice_angstrom": [[12.594, -0.38, 0.094], [-0.38, 12.561, -0.077], [0.094, -0.077, 12.668]], "sites_fractional": [["O", 0.8213, 0.094, 0.0168], ["O", 0.7435, 0.8671, 0.0127], ["Zn", 0.9358, 0.2388, 0.6993], ["Zn", 0.1373, 0.5904, 0.4984], ["Ba", 0.2571, 0.0971, 0.4066], ["O", 0.339, 0.4072, 0.2492], ["O", 0.7129, 0.7056, 0.753], ["Ba", 0.4353, 0.9006, 0.5386], ["Ba", 0.1308, 0.8298, 0.2343], ["O", 0.9119, 0.022, 0.5732], ["Ba", 0.7082, 0.3427, 0.5978], ["O", 0.1406, 0.6428, 0.1398], ["Zn", 0.5992, 0.6712, 0.6606], ["Ba", 0.5338, 0.378, 0.914], ["Ba", 0.4785, 0.948, 0.2429], ["Ba", 0.0282, 0.0862, 0.9977], ["Zn", 0.7148, 0.551, 0.7663], ["O", 0.9052, 0.1707, 0.3325], ["Ba", 0.669, 0.7119, 0.4026], ["O", 0.3557, 0.7654, 0.7185], ["O", 0.2291, 0.931, 0.5975], ["O", 0.1645, 0.4341, 0.8193], ["Zn", 0.4192, 0.3517, 0.5317], ["Zn", 0.6684, 0.427, 0.377], ["O", 0.8403, 0.4879, 0.7051], ["O", 0.7911, 0.4603, 0.4605], ["Zn", 0.7643, 0.1707, 0.9027], ["Ba", 0.0829, 0.0169, 0.7098], ["O", 0.5365, 0.0105, 0.0457], ["Zn", 0.8092, 0.963, 0.9126], ["O", 0.33, 0.399, 0.9982], ["O", 0.7095, 0.3222, 0.2694], ["Zn", 0.5881, 0.5574, 0.196], ["O", 0.2898, 0.2819, 0.4818], ["Zn", 0.9276, 0.7282, 0.3801], ["Zn", 0.5576, 0.1058, 0.9236], ["Zn", 0.2642, 0.6656, 0.0629], ["O", 0.6878, 0.0578, 0.2374], ["O", 0.5517, 0.4441, 0.103], ["O", 0.0671, 0.2206, 0.7618], ["O", 0.7917, 0.2307, 0.767], ["O", 0.0482, 0.841, 0.4257], ["Zn", 0.4652, 0.183, 0.6996], ["Ba", 0.9586, 0.3885, 0.3699], ["Zn", 0.209, 0.7873, 0.6736], ["O", 0.0771, 0.7651, 0.744], ["Zn", 0.2897, 0.4826, 0.8826], ["O", 0.4412, 0.1359, 0.8417], ["O", 0.5511, 0.3183, 0.4617], ["Zn", 0.9813, 0.6156, 0.1316], ["Zn", 0.8832, 0.1453, 0.4821], ["Zn", 0.3933, 0.6965, 0.8522], ["Zn", 0.6781, 0.0936, 0.0919], ["O", 0.9198, 0.274, 0.5587], ["Zn", 0.8169, 0.3841, 0.8244], ["O", 0.5684, 0.5291, 0.3402], ["Zn", 0.6953, 0.9871, 0.3856], ["O", 0.1667, 0.481, 0.3968], ["Zn", 0.3975, 0.4695, 0.1168], ["Ba", 0.7163, 0.0431, 0.6609], ["Ba", 0.3615, 0.9332, 0.869], ["O", 0.1164, 0.2601, 0.004], ["Ba", 0.1438, 0.4088, 0.1368], ["O", 0.0406, 0.0054, 0.1856], ["O", 0.9514, 0.4709, 0.1814], ["O", 0.9452, 0.6627, 0.9861], ["O", 0.858, 0.6892, 0.5055], ["O", 0.5763, 0.8884, 0.3967], ["O", 0.389, 0.6278, 0.1376], ["O", 0.6466, 0.22, 0.9953], ["Zn", 0.2363, 0.3497, 0.3579], ["O", 0.031, 0.529, 0.5856], ["Ba", 0.5024, 0.2875, 0.2506], ["Ba", 0.889, 0.7929, 0.6796], ["Ba", 0.1657, 0.3751, 0.6155], ["Zn", 0.7528, 0.1866, 0.3082], ["O", 0.5048, 0.7775, 0.941], ["O", 0.2409, 0.7038, 0.5259], ["Ba", 0.8425, 0.9139, 0.1848], ["Zn", 0.0342, 0.1331, 0.2624], ["O", 0.6685, 0.0144, 0.8528], ["Ba", 0.7963, 0.3846, 0.0859], ["O", 0.2937, 0.8914, 0.3558], ["Ba", 0.7479, 0.673, 0.9818], ["O", 0.8119, 0.8915, 0.3834], ["O", 0.1905, 0.0158, 0.8873], ["O", 0.1378, 0.2415, 0.2945], ["Ba", 0.0134, 0.5608, 0.8072], ["Zn", 0.0573, 0.3254, 0.8846], ["O", 0.9322, 0.9414, 0.8341], ["Ba", 0.2656, 0.225, 0.8768], ["O", 0.626, 0.6994, 0.1587], ["O", 0.7144, 0.4714, 0.8979], ["Zn", 0.9374, 0.9321, 0.4565], ["O", 0.9286, 0.3832, 0.9193], ["O", 0.45, 0.1104, 0.357], ["Zn", 0.4502, 0.479, 0.6946], ["O", 0.4155, 0.3204, 0.6951], ["Zn", 0.5509, 0.1578, 0.4634], ["Zn", 0.3718, 0.6549, 0.6067], ["Zn", 0.6061, 0.8976, 0.965], ["O", 0.7129, 0.128, 0.4603], ["Ba", 0.0778, 0.8138, 0.9356], ["Zn", 0.8801, 0.5455, 0.5595], ["Ba", 0.3626, 0.5804, 0.3606], ["O", 0.5276, 0.0921, 0.6046], ["O", 0.5136, 0.7113, 0.5531], ["O", 0.3582, 0.5027, 0.5739], ["Zn", 0.5043, 0.7092, 0.0718], ["O", 0.599, 0.5109, 0.6714], ["O", 0.9385, 0.7325, 0.2347], ["O", 0.4179, 0.5487, 0.8299], ["O", 0.2713, 0.7436, 0.9388], ["Zn", 0.1965, 0.8456, 0.4703]]}, "run_times": ["r²SCAN and HSE06 on the channel's crystal in our DFT code (4 atoms): 11 s on 16 vCPUs (Intel Xeon).", "melt, quench and vibrations of the glass with PET-MAD, 6 runs (114 atoms): 1,185 to 1,468 s each on 4 vCPUs (AMD EPYC, Intel Xeon).", "r²SCAN relaxation of the glass in our DFT code, 6 runs (114 atoms): 325 to 1,140 s each on 16 vCPUs (Intel Xeon).", "levels of the glass in our DFT code, once with HSE06 and twice with dielectric-dependent PBE0, 6 runs (114 atoms): 638 to 1,813 s each on 16 vCPUs (Intel Xeon).", "melt and quench of the insulator on the channel with PET-MAD, 10 runs (297 atoms): 669 to 1,508 s each on 16 vCPUs (AMD EPYC, Intel Xeon).", "r²SCAN relaxation of the stack in our DFT code, 10 runs (387 atoms): 534 to 1,315 s each on 16 vCPUs (Intel Xeon)."]}